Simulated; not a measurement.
{"formula": "HoSe2", "space_group": "P4/nmm", "property": "surface energy and work function", "of": {"face": "(0 0 1)", "termination": "Se, with Ho at 0.80 Å beneath it as cut"}, "method": {"name": "r²SCAN on a slab", "program": "our DFT code", "known_error": "In our r²SCAN tests, work functions were 0.2 eV too low on average and up to 0.7 (37 faces of 16 crystals), and five elements' mean surface energies within 21% of measurement; compounds' are untested."}, "notes": ["The surface stress is rough: in our test on one face of a metal, it went from 0.8 to 1.9 N/m with the mesh and the thickness.", "The cut breaks 12.2 Ho–Se (2.94 Å) bonds per nm², for the two new faces together.", "The slab is bare and stoichiometric. A learned potential (PET-OMat) chose its cut and starting positions, from which r²SCAN relaxed it. A reconstruction may have been missed, and no other thickness was tried.", "The remaining notes are on the crystal's structure and ground state.", "A real form can lie above another if it is made at high pressure or temperature. DFT can also misrank two forms, as r²SCAN puts rutile above anatase, and hcp Co above bcc.", "Ho is calculated as trivalent, with its 4f electrons held in the core, so their moment and levels are left out. Its PAW file is pslibrary's, regenerated with an added f projector that was set by agreement with VASP."], "values": {"surface_energy_J_per_m2": 0.53, "work_function_eV": 5.25, "tensile_surface_stress_averaged_over_directions_N_per_m": 2.8, "outer_atoms_move_out_from_slab_middle_A": {"Se": 0.09}}, "structure": {"origin_choice": 2, "cell": {"a": 4.048, "c": 8.239}, "sites": [["Ho", "2c", 0.25, 0.25, 0.2731], ["Se", "2a", 0.75, 0.25, 0], ["Se", "2c", 0.25, 0.25, 0.6303]], "relaxed_in": "r²SCAN", "starting_structure": "a calculated one from the Materials Project", "slab": {"atoms": 12, "thickness_A": 16.5, "surface_cell": {"a": 4.05, "b": 4.05, "gamma": 90.0}}}, "ground_state": {"method": "r²SCAN", "program": "our DFT code", "energy_above_hull_meV_per_atom": 49, "magnetic_order_without_4f_moments": "none"}, "notes_on_the_results": {"notes": ["The remaining notes are on the crystal's structure and ground state.", "Another structure of this formula, one built by analogy with a form of PmSe₂, in space group P2_1/c, lies 17 meV per atom below the crystal."]}, "run_times": {"this_property": ["The learned potential PET-OMat, first guess at the structure, which DFT may not use (6 atoms): 7 s on 4 vCPUs (AMD EPYC).", "The learned potential PET-OMat, screening and relaxations of candidate slabs, 3 runs (at most 112 atoms): from 25 s (1 face) to 2.5 min (12 faces) on 16 vCPUs, summing to 3.9 min.", "Our DFT code, r²SCAN relaxation in a fixed cell, 4 runs (cell with vacuum): from 11 s (12 atoms, 81 k-points, 4 steps) to 4.6 min (48 atoms, 20 k-points, 8 steps) on 16 vCPUs (Intel Xeon), summing to 7.1 min.", "Our DFT code, r²SCAN single point, 4 runs: from 19 s (12 atoms, 714 k-points) to 2.5 min (48 atoms, 42 k-points, cell with vacuum) on 16 vCPUs (Intel Xeon), summing to 5.3 min.", "Our DFT code, r²SCAN single point, 4 runs: from 51 s (6 atoms, 1,568 k-points) to 2.9 min (6 atoms, 1,440 k-points) on 4 vCPUs (Intel Xeon), summing to 6.1 min.", "Our DFT code, r²SCAN single point with band energies, 2 runs (cell with vacuum): 1.7 min (24 atoms, 98 k-points, bands at 26 k-points) and 3.0 min (48 atoms, 42 k-points, bands at 17 k-points) on 16 vCPUs (Intel Xeon).", "Together these used 6.0 vCPU-hours.", "These runs were for 4 cuts of its faces together."]}}